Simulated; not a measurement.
{"material": "GaN/Al₀.₁₂₅Ga₀.₈₇₅N on Al₀.₃₁₂₅Ga₀.₆₈₇₅N(0001)", "family": "junctions of wurtzite nitrides and oxides", "design": {"substrate": "Al0.3125Ga0.6875N", "face": "0001", "first": "GaN", "second": "Al0.125Ga0.875N"}, "junction": "GaN/Al₀.₁₂₅Ga₀.₈₇₅N on Al₀.₃₁₂₅Ga₀.₆₈₇₅N(0001)", "substrate": "Al0.3125Ga0.6875N", "face": "0001", "method": "VASP. Each layer is strained to the substrate's lattice and relaxed in r²SCAN+rVV10. Its band edges are HSE06's, plus the shift that spin–orbit coupling gives the valence edge in r²SCAN. A superlattice of the two, relaxed in r²SCAN, lines them up. An alloy's conduction edge is the centre of its lowest unfolded valley.", "check_against_measurements": {"summary": "Against ten measured wurtzite junctions, all with GaN or ZnO as one side, changes in the barrier for holes were worse than predicting none. That comes from ScAlN on GaN, which missed a second-hand value (Jin et al., 2020, as quoted by Lonergan et al., 2026) by 0.79 eV. Our DFT code gives the same barrier within 0.01, and the cause is unchecked. Scandium was left out of these rules after that was seen. The other nine missed by 0.07 on average, where their measured barriers average only 0.11 and none is over 0.25, so they miss the bar too. Of four barriers for electrons, two came out at about half the measured value, and one at over twice it. Larger barriers are unchecked, and the gaps weren't scored.", "properties": {"barrier for electrons": {"bar": "missed, with only four measured junctions against the six needed, which were 0.18 eV off on barriers that average 0.33", "least_change_taken_as_resolved": "0.35 eV"}, "barrier for holes": {"bar": "missed, with an error in a change of 0.25 eV, or 0.09 without one junction with scandium, where predicting no change has 0.17 and the bar is half of that", "least_change_taken_as_resolved": "0.35 eV"}}, "failed": {"barrier for holes, counting one junction with scandium, which was then left out of the family": "an error in a change of 0.25 eV, against a bar of 0.09 and 0.17 for predicting no change"}}, "limits": "The atoms are at rest and the interfaces abrupt. Each layer is taken as coherent and uniform, whether or not it could be grown so. This method's gaps are mostly too small, by up to about 0.3 eV in cubic III–V compounds, 0.5 in cubic II–VI ones and 0.9 in ZnO, so it can close a narrow gap that is really open. On this polar face the layers' polarisation gives them fields. The barriers are the steps at the interfaces, without those. An alloy's small cell can split its top valence bands without any strain, which lifts its valence edge. The small cell also mixes the valleys, so the conduction edge can lie 0.3 eV above the cell's lowest level, and is then uncertain by about 0.1. The line-up is the mean over two cuts of the alloy's cell, of which the first is shown.", "definition": "A barrier is the step in energy that a carrier meets in passing from the first layer into the second, as the mean of the superlattice's two interfaces. For electrons it is the second layer's conduction edge less the first's, and for holes the first layer's valence edge less the second's.", "barriers_eV": {"HSE06": {"electrons": 0.137, "holes": 0.107}, "HSE06 with spin–orbit coupling": {"electrons": 0.137, "holes": 0.108}}, "alignment_as_calculated": "of type I, with both carriers in the first layer, though its smaller barrier is near enough to zero for the method's error to change the type", "fields_along_0001_in_the_superlattices_layers_MV_per_cm": [-0.5, 0.4], "first_layer": {"material": "GaN", "cell": "four atoms", "unstrained_a_by_Vegards_law_A": 3.182, "mean_strain_in_plane_percent": -0.79, "strain_along_growth_axis_percent": 0.35, "mean_tensile_stress_in_plane_GPa": -3.7, "mean_bond_lengths_A": {"Ga–N": 1.939}, "band_gap_eV": {"HSE06": 3.274, "HSE06 with spin–orbit coupling": 3.272}, "HSE06_valleys_above_conduction_edge_eV": {"Γ": [0.0], "U": [2.11, 2.11, 2.11], "K": [2.95], "M": [3.2, 3.2, 3.2]}, "r2SCAN_splitting_of_top_two_valence_bands_eV": 0.004, "structure_before_relaxing": {"cell_A": [[3.157, 0.0, 0.0], [-1.578, 2.734, 0.0], [0.0, 0.0, 5.206]], "symbols": ["Ga", "N", "Ga", "N"], "positions_A": [[0.0, 1.823, 1.301], [0.0, 1.823, 3.253], [1.578, 0.911, 3.904], [1.578, 0.911, 0.651]]}, "structure_after_relaxing": {"cell_A": [[3.157, 0.0, 0.0], [-1.578, 2.734, 0.0], [0.0, 0.0, 5.199]], "symbols": ["Ga", "N", "Ga", "N"], "positions_A": [[0.0, 1.823, 1.3], [-0.0, 1.823, 3.249], [1.578, 0.911, 3.899], [1.578, 0.911, 0.65]]}}, "second_layer": {"material": "Al0.125Ga0.875N", "cell": "one special quasirandom structure of 32 atoms", "unstrained_a_by_Vegards_law_A": 3.172, "mean_strain_in_plane_percent": -0.47, "strain_along_growth_axis_percent": 0.28, "mean_tensile_stress_in_plane_GPa": -2.0, "mean_bond_lengths_A": {"Al–N": 1.891, "Ga–N": 1.942}, "band_gap_eV": {"HSE06": 3.518, "HSE06 with spin–orbit coupling": 3.517}, "HSE06_valleys_above_conduction_edge_eV": {"Γ": [0.0], "U": [1.96, 1.97, 1.96], "K": [2.69], "M": [2.94, 2.95, 2.94]}, "r2SCAN_splitting_of_top_two_valence_bands_by_strain_and_the_cells_low_symmetry_eV": 0.007, "structure_before_relaxing": {"cell_A": [[6.314, 0.0, 0.0], [-3.157, 5.468, 0.0], [0.0, 0.0, 10.339]], "symbols": ["Al", "N", "Ga", "N", "Ga", "N", "Ga", "N", "Ga", "N", "Al", "N", "Ga", "N", "Ga", "N", "Ga", "N", "Ga", "N", "Ga", "N", "Ga", "N", "Ga", "N", "Ga", "N", "Ga", "N", "Ga", "N"], "positions_A": [[0.0, 1.823, 1.292], [0.0, 1.823, 3.231], [1.578, 0.911, 3.877], [1.578, 0.911, 0.646], [0.0, 1.823, 6.462], [0.0, 1.823, 8.401], [1.578, 0.911, 9.047], [1.578, 0.911, 5.816], [-1.578, 4.557, 1.292], [-1.578, 4.557, 3.231], [0.0, 3.645, 3.877], [0.0, 3.645, 0.646], [-1.578, 4.557, 6.462], [-1.578, 4.557, 8.401], [0.0, 3.645, 9.047], [0.0, 3.645, 5.816], [3.157, 1.823, 1.292], [3.157, 1.823, 3.231], [4.736, 0.911, 3.877], [4.736, 0.911, 0.646], [3.157, 1.823, 6.462], [3.157, 1.823, 8.401], [4.736, 0.911, 9.047], [4.736, 0.911, 5.816], [1.578, 4.557, 1.292], [1.578, 4.557, 3.231], [3.157, 3.645, 3.877], [3.157, 3.645, 0.646], [1.578, 4.557, 6.462], [1.578, 4.557, 8.401], [3.157, 3.645, 9.047], [3.157, 3.645, 5.816]]}, "structure_after_relaxing": {"cell_A": [[6.314, 0.0, 0.0], [-3.157, 5.468, 0.0], [0.0, 0.0, 10.338]], "symbols": ["Al", "N", "Ga", "N", "Ga", "N", "Ga", "N", "Ga", "N", "Al", "N", "Ga", "N", "Ga", "N", "Ga", "N", "Ga", "N", "Ga", "N", "Ga", "N", "Ga", "N", "Ga", "N", "Ga", "N", "Ga", "N"], "positions_A": [[0.0, 1.826, 1.297], [-0.0, 1.864, 3.195], [1.571, 0.915, 3.865], [1.541, 0.93, 0.673], [0.0, 1.83, 6.451], [-0.0, 1.825, 8.395], [1.574, 0.912, 9.055], [1.577, 0.912, 5.812], [-1.575, 4.556, 1.3], [-1.544, 4.537, 3.252], [-0.0, 3.639, 3.858], [0.0, 3.604, 0.668], [-1.569, 4.553, 6.45], [-1.573, 4.557, 8.401], [-0.0, 3.642, 9.056], [0.0, 3.642, 5.754], [3.157, 1.822, 1.29], [3.157, 1.823, 3.232], [4.743, 0.915, 3.865], [4.773, 0.93, 0.673], [3.157, 1.82, 6.461], [3.157, 1.819, 8.411], [4.74, 0.912, 9.055], [4.737, 0.912, 5.812], [1.575, 4.556, 1.3], [1.544, 4.537, 3.252], [3.157, 3.647, 3.876], [3.157, 3.649, 0.651], [1.569, 4.553, 6.45], [1.573, 4.557, 8.401], [3.157, 3.648, 9.043], [3.157, 3.645, 5.822]]}}, "superlattice_before_relaxing": {"cell_A": [[6.314, 0.0, 0.0], [-3.157, 5.468, 0.0], [0.0, 0.0, 31.105]], "symbols": ["Ga", "N", "Ga", "N", "Ga", "N", "Ga", "N", "Ga", "N", "Ga", "N", "Ga", "N", "Ga", "N", "Ga", "N", "Ga", "N", "Ga", "N", "Ga", "N", "Ga", "N", "Ga", "N", "Ga", "N", "Ga", "N", "Ga", "N", "Ga", "N", "Ga", "N", "Ga", "N", "Ga", "N", "Ga", "N", "Ga", "N", "Ga", "N", "Al", "N", "Ga", "N", "Ga", "N", "Ga", "N", "Ga", "N", "Al", "N", "Ga", "N", "Ga", "N", "Ga", "N", "Ga", "N", "Ga", "N", "Ga", "N", "Ga", "N", "Ga", "N", "Ga", "N", "Ga", "N", "Al", "N", "Ga", "N", "Ga", "N", "Al", "N", "Ga", "N", "Ga", "N", "Ga", "N", "Ga", "N"], "positions_A": [[0.0, 1.823, 1.3], [-0.0, 1.823, 3.249], [1.578, 0.911, 3.899], [1.578, 0.911, 0.65], [0.0, 1.823, 6.499], [-0.0, 1.823, 8.449], [1.578, 0.911, 9.098], [1.578, 0.911, 5.849], [0.0, 1.823, 11.698], [-0.0, 1.823, 13.648], [1.578, 0.911, 14.298], [1.578, 0.911, 11.048], [-1.578, 4.557, 1.3], [-1.578, 4.557, 3.249], [-0.0, 3.645, 3.899], [0.0, 3.645, 0.65], [-1.578, 4.557, 6.499], [-1.578, 4.557, 8.449], [-0.0, 3.645, 9.098], [0.0, 3.645, 5.849], [-1.578, 4.557, 11.698], [-1.578, 4.557, 13.648], [-0.0, 3.645, 14.298], [0.0, 3.645, 11.048], [3.157, 1.823, 1.3], [3.157, 1.823, 3.249], [4.735, 0.911, 3.899], [4.736, 0.911, 0.65], [3.157, 1.823, 6.499], [3.157, 1.823, 8.449], [4.735, 0.911, 9.098], [4.736, 0.911, 5.849], [3.157, 1.823, 11.698], [3.157, 1.823, 13.648], [4.735, 0.911, 14.298], [4.736, 0.911, 11.048], [1.579, 4.557, 1.3], [1.578, 4.557, 3.249], [3.157, 3.645, 3.899], [3.157, 3.645, 0.65], [1.579, 4.557, 6.499], [1.578, 4.557, 8.449], [3.157, 3.645, 9.098], [3.157, 3.645, 5.849], [1.579, 4.557, 11.698], [1.578, 4.557, 13.648], [3.157, 3.645, 14.298], [3.157, 3.645, 11.048], [0.0, 1.826, 16.894], [0.0, 1.864, 18.793], [1.571, 0.915, 19.463], [1.541, 0.93, 16.27], [0.0, 1.83, 22.048], [0.0, 1.825, 23.993], [1.574, 0.912, 24.652], [1.577, 0.912, 21.41], [-1.575, 4.556, 16.898], [-1.544, 4.537, 18.849], [0.0, 3.639, 19.456], [0.0, 3.604, 16.265], [-1.569, 4.553, 22.047], [-1.573, 4.557, 23.999], [-0.0, 3.642, 24.654], [0.0, 3.642, 21.351], [3.157, 1.822, 16.887], [3.157, 1.823, 18.829], [4.743, 0.915, 19.463], [4.773, 0.93, 16.27], [3.157, 1.82, 22.058], [3.157, 1.819, 24.008], [4.74, 0.912, 24.652], [4.737, 0.912, 21.41], [1.575, 4.556, 16.898], [1.544, 4.537, 18.849], [3.157, 3.647, 19.473], [3.157, 3.649, 16.248], [1.569, 4.553, 22.047], [1.573, 4.557, 23.999], [3.157, 3.648, 24.641], [3.157, 3.645, 21.419], [0.0, 1.826, 27.233], [0.0, 1.864, 29.131], [1.571, 0.915, 29.801], [1.541, 0.93, 26.608], [-1.575, 4.556, 27.236], [-1.544, 4.537, 29.188], [0.0, 3.639, 29.794], [0.0, 3.604, 26.603], [3.157, 1.822, 27.225], [3.157, 1.823, 29.167], [4.743, 0.915, 29.801], [4.773, 0.93, 26.608], [1.575, 4.556, 27.236], [1.544, 4.537, 29.188], [3.157, 3.647, 29.812], [3.157, 3.649, 26.587]]}, "superlattice_after_relaxing": {"cell_A": [[6.314, 0.0, 0.0], [-3.157, 5.468, 0.0], [0.0, 0.0, 31.105]], "symbols": ["Ga", "N", "Ga", "N", "Ga", "N", "Ga", "N", "Ga", "N", "Ga", "N", "Ga", "N", "Ga", "N", "Ga", "N", "Ga", "N", "Ga", "N", "Ga", "N", "Ga", "N", "Ga", "N", "Ga", "N", "Ga", "N", "Ga", "N", "Ga", "N", "Ga", "N", "Ga", "N", "Ga", "N", "Ga", "N", "Ga", "N", "Ga", "N", "Al", "N", "Ga", "N", "Ga", "N", "Ga", "N", "Ga", "N", "Al", "N", "Ga", "N", "Ga", "N", "Ga", "N", "Ga", "N", "Ga", "N", "Ga", "N", "Ga", "N", "Ga", "N", "Ga", "N", "Ga", "N", "Al", "N", "Ga", "N", "Ga", "N", "Al", "N", "Ga", "N", "Ga", "N", "Ga", "N", "Ga", "N"], "positions_A": [[-0.0, 1.83, 1.293], [0.0, 1.826, 3.243], [1.578, 0.911, 3.892], [1.576, 0.912, 0.649], [0.0, 1.822, 6.497], [0.0, 1.823, 8.449], [1.579, 0.911, 9.1], [1.578, 0.911, 5.844], [0.0, 1.822, 11.7], [0.0, 1.822, 13.648], [1.574, 0.912, 14.312], [1.58, 0.911, 11.052], [-1.57, 4.553, 1.287], [-1.575, 4.555, 3.24], [-0.0, 3.646, 3.899], [-0.0, 3.641, 0.591], [-1.579, 4.557, 6.497], [-1.579, 4.557, 8.449], [0.0, 3.646, 9.1], [0.0, 3.646, 5.848], [-1.577, 4.558, 11.706], [-1.577, 4.558, 13.658], [0.0, 3.642, 14.308], [-0.0, 3.646, 11.052], [3.157, 1.822, 1.297], [3.157, 1.822, 3.246], [4.736, 0.911, 3.892], [4.738, 0.912, 0.649], [3.157, 1.823, 6.494], [3.157, 1.823, 8.447], [4.735, 0.911, 9.1], [4.736, 0.911, 5.844], [3.157, 1.821, 11.708], [3.157, 1.82, 13.662], [4.74, 0.912, 14.312], [4.734, 0.911, 11.052], [1.57, 4.553, 1.287], [1.575, 4.555, 3.24], [3.157, 3.646, 3.89], [3.157, 3.645, 0.656], [1.579, 4.557, 6.497], [1.579, 4.557, 8.449], [3.157, 3.645, 9.103], [3.157, 3.646, 5.842], [1.577, 4.558, 11.706], [1.577, 4.558, 13.658], [3.157, 3.647, 14.303], [3.157, 3.645, 11.057], [0.0, 1.826, 16.892], [0.0, 1.865, 18.79], [1.571, 0.915, 19.459], [1.541, 0.93, 16.269], [-0.0, 1.83, 22.047], [-0.0, 1.825, 23.993], [1.574, 0.912, 24.655], [1.577, 0.912, 21.407], [-1.574, 4.555, 16.897], [-1.544, 4.537, 18.848], [-0.0, 3.639, 19.454], [-0.0, 3.604, 16.26], [-1.569, 4.554, 22.045], [-1.573, 4.557, 23.998], [-0.0, 3.642, 24.656], [-0.0, 3.642, 21.349], [3.157, 1.821, 16.886], [3.157, 1.824, 18.828], [4.743, 0.915, 19.459], [4.773, 0.93, 16.269], [3.157, 1.82, 22.058], [3.157, 1.819, 24.009], [4.74, 0.912, 24.655], [4.737, 0.912, 21.407], [1.574, 4.555, 16.897], [1.544, 4.537, 18.848], [3.157, 3.647, 19.472], [3.157, 3.648, 16.249], [1.569, 4.554, 22.045], [1.573, 4.557, 23.998], [3.157, 3.648, 24.641], [3.157, 3.645, 21.418], [0.0, 1.826, 27.237], [0.0, 1.865, 29.135], [1.571, 0.915, 29.806], [1.54, 0.93, 26.612], [-1.575, 4.556, 27.24], [-1.543, 4.537, 29.192], [-0.0, 3.638, 29.8], [-0.0, 3.605, 26.606], [3.157, 1.822, 27.228], [3.157, 1.823, 29.171], [4.743, 0.915, 29.806], [4.774, 0.93, 26.612], [1.575, 4.556, 27.24], [1.543, 4.537, 29.192], [3.157, 3.647, 29.816], [3.157, 3.649, 26.589]]}, "run_times": ["r²SCAN+rVV10 relaxation of a strained layer in VASP, 2 runs (4 to 32 atoms): 51 to 1,009 s each on 16 vCPUs (AMD EPYC, Intel Xeon).", "r²SCAN and HSE06 levels of a strained layer in VASP, 2 runs (4 to 32 atoms): 489 to 4,605 s each on 16 vCPUs (AMD EPYC).", "r²SCAN levels of a strained layer, without and with spin–orbit coupling, in VASP, 2 runs (4 to 32 atoms): 64 to 822 s each on 16 vCPUs (AMD EPYC).", "r²SCAN relaxation of the superlattice in VASP, 2 runs (96 atoms): 1,235 to 1,883 s each on 60 vCPUs (AMD EPYC)."]}